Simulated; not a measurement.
{"formula": "Sc6AgTe2", "space_group": "P-62m", "property": "a calculation that gave no result", "of": {"calculation": "the spins' linear response", "settings": {"transition": "Curie", "functional": "r2SCAN"}}, "method": {"name": "the spins' linear response, for the crystal as relaxed in r²SCAN", "program": "dft"}, "caution": "The crystal's structure or ground state is in some doubt; see the notes after the results.", "structure": {"cell": {"a": 7.854, "c": 3.817}, "sites": [["Sc", "3f", 0.3972, 0, 0], ["Sc", "3g", 0.7454, 0, 0.5], ["Ag", "1a", 0, 0, 0], ["Te", "2d", "1/3", "2/3", 0.5]], "relaxed_in": "r²SCAN", "starting_structure": "a calculated one from the Open Quantum Materials Database"}, "ground_state": {"method": "r²SCAN", "program": "dft", "energy_above_hull_meV_per_atom": 20, "magnetic_order": "ferromagnetic", "kind_of_order_is_decided_in_this_method": false}, "notes_on_the_results": {"notes": ["The calculation in r²SCAN gave no ordering temperature. In this calculation the moments die, so there is nothing to couple.", "The remaining notes are on the crystal's structure and ground state.", "Another structure of this formula, a measured one (COD 4331402) in space group Pnma, lies 14 meV per atom below the crystal.", "The magnetic order is undecided, since the lowest states are too close to rank with confidence. DFT often gives a metal weak moments that the real one lacks, so this one's may not be real."]}, "run_times": {"this_calculation": ["r²SCAN single point (9 atoms, 112 k-points, spin-polarised, light settings): 14 s on 4 vCPUs (AMD EPYC)."]}}